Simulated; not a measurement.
{"formula": "Fe3(P2O7)2", "space_group": "P1", "property": "relaxed structure and formation energy", "method": {"name": "r²SCAN+U (U = 2.5 eV on Fe)", "program": "dft", "known_error": "On oxides and halides with a U in our tests, it missed measured formation enthalpies by 0.03 eV per atom and volumes by 1% on average. Its competing phases and elements may have used any of our builds. Put on one zero, their energies agreed within 0.13 meV per atom in nine of ten, but about one magnetic run in fifty ended in another state."}, "notes": ["A learned potential took the relaxation's first steps, and DFT finished it. No distortion of lower symmetry was looked for, except any that an order of spins or orbitals brings, so the crystal may be unstable against one.", "The hull is built from a list of measured and predicted phases of these elements, in the same method. Most of those were relaxed by a learned potential and then loosely by DFT, which in a few left the potential's cell as it was.", "The energies of the metals with a U, and of O₂, F₂ and Cl₂, each have a shift that is fitted to measured formation enthalpies.", "A label such as Fe1 counts that element's sites, in the structure's order.", "The formation energy is relative to Fe's fitted energy, black P (measured enthalpies usually start from red P or else from white P, which lies higher) and O₂'s fitted energy.", "In our tests on oxides, the gap in r²SCAN with a U missed measured ones by 0.5 eV on average, and was about as often too wide as too narrow.", "r²SCAN+U can choose the wrong magnetic order, or give one to a crystal that really has none."], "caution": "Some of these results are doubtful; see the notes after them.", "values": {"formation_energy_eV_per_atom": -2.177, "energy_above_hull_meV_per_atom": 70, "band_gap_eV": 0.92, "gap_is_direct": false, "least_direct_gap_eV": 1.0, "density_g_per_cm3": 3.1, "volume_Å3_per_atom": 13.15, "magnetic_order": "ferrimagnetic", "kind_of_order_is_decided_in_this_method": false, "net_moment_μB_per_formula_unit": 4.0, "dimensions_of_bonding": 3, "is_polar": true, "nearest_neighbours_Å": {"P–O": 1.49, "Fe–O": 1.9}, "neighbours": {"Fe1": "5 O at 1.97 to 2.24 Å [FeO₅ square pyramid]", "Fe2": "5 O at 1.93 to 2.01 Å [FeO₅ square pyramid]", "Fe3": "6 O (5 at 1.90 to 2.06 and 1 at 2.72 Å)", "P1, P2, P3 and P4": "4 O at 1.49 to 1.63 Å", "O1": "2 P at 1.62 and 1.63 Å (130° apart) and 1 Fe at 2.72 Å", "O2, O4, O6, O8, O9, O10, O11, O13 and O14": "1 P at 1.49 to 1.53 Å and 1 Fe at 1.90 to 2.01 Å (P–O–Fe 119 to 171°)", "O3 and O5": "1 P at 1.54 to 1.55 Å and 2 Fe at 2.03 to 2.20 Å", "O7": "2 P at 1.59 and 1.60 Å (143° apart)", "O12": "1 P at 1.56 Å and 2 Fe at 2.00 and 2.24 Å"}, "shortest_distances_of_other_pairs_Å": {"Fe–P": 2.98, "Fe–Fe": 3.23}, "lowest_mixture_of_other_formulas": [{"formula": "Fe7(PO4)6", "space_group": "P-1", "share_of_atoms": 0.587, "formation_energy_eV_per_atom": -2.199, "structure_is_from": "the Materials Project"}, {"formula": "FeP3O9", "space_group": "Cc", "share_of_atoms": 0.413, "formation_energy_eV_per_atom": -2.302, "structure_is_from": "the Materials Project"}], "energy_above_that_mixture_meV_per_atom": 64}, "measured": ["Measured on Fe3P4O14 (Pnma): volume 13.26 Å³/atom (293 K, diffraction)."], "structure": {"cell": {"a": 5.681, "b": 6.848, "c": 7.592, "alpha": 81.96, "beta": 76.3, "gamma": 75.02}, "sites": [["Fe", "1a", 0, 0, 0], ["Fe", "1a", 0.1311, 0.5567, 0.2831], ["Fe", "1a", 0.4815, 0.9484, 0.6693], ["P", "1a", 0.0339, 0.8066, 0.6539], ["P", "1a", 0.4548, 0.1847, 0.0183], ["P", "1a", 0.5825, 0.7952, 0.2574], ["P", "1a", 0.8662, 0.1773, 0.427], ["O", "1a", 0.0447, 0.0299, 0.5552], ["O", "1a", 0.1197, 0.6518, 0.518], ["O", "1a", 0.2055, 0.7977, 0.7858], ["O", "1a", 0.2849, 0.3756, 0.0931], ["O", "1a", 0.3276, 0.097, 0.898], ["O", "1a", 0.4301, 0.6762, 0.1968], ["O", "1a", 0.479, 0.0268, 0.1939], ["O", "1a", 0.5579, 0.7917, 0.4602], ["O", "1a", 0.5995, 0.1749, 0.5292], ["O", "1a", 0.7155, 0.1961, 0.9228], ["O", "1a", 0.7694, 0.814, 0.7617], ["O", "1a", 0.864, 0.7367, 0.1642], ["O", "1a", 0.9229, 0.382, 0.4213], ["O", "1a", 0.9404, 0.0867, 0.2494]], "relaxed_in": "r²SCAN+U (U = 2.5 eV on Fe)", "before_relaxation": {"source": "a calculated one from the Alexandria database", "space_group": "P1", "cell": {"a": 5.7, "b": 6.966, "c": 7.675, "alpha": 83.34, "beta": 77.39, "gamma": 74.67}, "sites": [["Fe", "1a", 0, 0, 0], ["Fe", "1a", 0.1093, 0.5715, 0.2733], ["Fe", "1a", 0.4566, 0.9789, 0.6526], ["P", "1a", 0.0134, 0.8289, 0.6404], ["P", "1a", 0.4423, 0.2025, 0.0053], ["P", "1a", 0.5548, 0.8172, 0.2435], ["P", "1a", 0.8468, 0.1966, 0.4175], ["O", "1a", 0.0274, 0.0491, 0.5446], ["O", "1a", 0.1017, 0.6718, 0.5057], ["O", "1a", 0.1866, 0.8207, 0.7739], ["O", "1a", 0.2704, 0.3918, 0.0845], ["O", "1a", 0.3081, 0.1236, 0.8807], ["O", "1a", 0.3953, 0.7024, 0.1837], ["O", "1a", 0.4549, 0.0447, 0.1781], ["O", "1a", 0.5318, 0.8194, 0.4448], ["O", "1a", 0.58, 0.1997, 0.5182], ["O", "1a", 0.7045, 0.2079, 0.9188], ["O", "1a", 0.7484, 0.8392, 0.7433], ["O", "1a", 0.8367, 0.7491, 0.1544], ["O", "1a", 0.9086, 0.397, 0.4117], ["O", "1a", 0.9152, 0.1037, 0.2408]]}}, "notes_on_the_results": {"notes": ["Through its 5 O, Fe1 shares an edge with 1 Fe, and corners with 1 Fe (Fe–O–Fe 110°) and 5 P. Through its 5 O, Fe2 shares corners with 1 Fe (Fe–O–Fe 110°) and 5 P. Through its 6 O, Fe3 shares edges with 1 Fe and 1 P, and corners with 5 P. Through its 4 O, P1 shares an edge with 1 Fe, and corners with 3 Fe and 1 P (P–O–P 130°). Through their 4 O, P2 to P4 each share corners with 4 Fe and 1 P (P–O–P 130 to 143°).", "The crystal lies 70 meV per atom above another structure of this formula, one from the Materials Project in space group Pnma. That structure has a formation energy of −2.247 eV per atom and 13.5 Å³ per atom, and is listed with 84 atoms in its primitive cell. On its own mesh of k-points, that structure's gap is 1.3 eV in r²SCAN+U (a full calculation may find another magnetic order, and a gap that differs by about 1 eV). The Materials Project or the COD lists a sample in that space group.", "The magnetic order is undecided, since the lowest states are too close to rank with confidence.", "Occupations of the d shells' natural orbitals, out of 1 for each spin, with U = 2.5 eV on Fe: Fe1, majority 1.00 × 3, 0.99 × 2 and minority 0.98, 0.09, 0.07, 0.04 × 2; Fe2, majority 0.99 × 5 and minority 0.22, 0.16, 0.12, 0.10 × 2; Fe3, majority 1.00 × 2, 0.99 × 3 and minority 0.23, 0.20, 0.12, 0.10, 0.09.", "The electrons with a U may settle in several states, and this is the lowest that a search found in this cell.", "The band gap runs from the top of the valence bands at the zone-boundary point k = (0, 0.5, 0.5) in the minority spin to the bottom of the conduction bands at the zone-boundary point k = (0, 0, 0.5) in the other. The least direct gap within one spin lies at the zone-boundary point k = (0.5, 0.5, 0). Here k is in the reciprocal axes of the conventional cell."]}, "run_times": {"relaxation_and_ground_state": ["The learned potential PET-OMat, first guess at the structure, which DFT may not use (21 atoms): 15 s on 4 vCPUs (AMD EPYC).", "r²SCAN+U single point, 45 runs: from 11 s (21 atoms, 75 k-points, light settings) to 2.0 min (42 atoms, 80 k-points, spin-polarised) on 16 vCPUs (AMD EPYC), summing to 29 min.", "r²SCAN+U single point, 2 runs (21 atoms, 24 k-points, spin-polarised, light settings): 28 to 30 s each on 4 vCPUs (AMD EPYC).", "r²SCAN+U search for the lowest filling of the orbitals, 2 runs (21 atoms, 12 k-points, spin-polarised, light settings): 60 s to 5.0 min each on 4 vCPUs (AMD EPYC).", "r²SCAN+U relaxation, 2 runs (spin-polarised): 1.9 min (42 atoms, 36 k-points, 8 steps) and 2.5 min (21 atoms, 75 k-points, 16 steps) on 16 vCPUs (AMD EPYC).", "r²SCAN+U single point with band energies, 2 runs (21 atoms, 160 k-points, spin-polarised): 77 s (bands at 113 k-points) and 2.0 min (bands at 267 k-points) on 16 vCPUs (AMD EPYC).", "Together these used 10 vCPU-hours."]}}